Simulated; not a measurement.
{"conductor": "Cu (fcc)", "boundary": "Σ9 (114)[1-10] symmetric tilt boundary", "disorientation_deg": 38.9, "guest": "H", "series": ["The resistance that guests add to the Σ9 (114)[1-10] symmetric tilt boundary of Cu (fcc)", "The resistance that H adds to conductors' grain boundaries"], "method": "Landauer transmission at zero bias between two semi-infinite perfect crystals, from plane-wave PAW DFT in our DFT code, in r²SCAN, PBEsol and LAK (the meta-GGA of Lebeda, Aschebrock and Kümmel), all on one structure. The junction's potential comes from a slab of 129 atoms, with about 15 Å or more of each crystal, k-points that span 38 Å or more, a Gaussian smearing of 0.1 eV and no search for lower electronic states. Each crystal's potential comes from a bulk run of its own. The plane waves fade out smoothly around 510 eV in r²SCAN, 480 eV in PBEsol and 570 eV in LAK. The conductance per area, G, is averaged over the electrons' energies at 300 K, with the atoms at rest, and is summed over 1,051 inequivalent k-points in r²SCAN, which the program refined. With G₁ and G₂ the perfect crystals' ballistic conductances, the specific resistance is 1/G − (1/G₁ + 1/G₂)/2, a formula that takes the arriving electrons' directions to be randomised. 1 fΩ m² is 10⁻¹⁵ Ω m². Those sizes and methods are of the cell with 3.69 guests per nm². The clean boundary has the same cutoffs, in its own repeat.", "structure_found_by": "The clean boundary is flat, ordered and at 0 K. 12,279 trials on interatomic potentials, ranked by the learned potential PET-MAD, proposed its forms. r²SCAN relaxed the best in a periodic bicrystal, whose boundaries are about 11 Å apart, and this is the lowest that ended soundly, or the simplest that ties with it. It was then set between two perfect crystals at r²SCAN's lattice, which were held at the offset of that bicrystal's grains, and r²SCAN relaxed the 24 Å between them again, in a slab with about 7 Å or more of each. At 0.92 guests per nm², a learned potential proposed the guest's sites, r²SCAN relaxed 10 of them, and the lowest sound one was taken. Each denser cell starts from that site in a smaller repeat, with no new search, so it needn't be the lowest form at its coverage, and whether it would form wasn't calculated. Every cell was relaxed as a bicrystal with guests at one of its two boundaries, whose grains could part and slide, and then between perfect crystals as the clean one was. The guests are an ordered array, and not a random one. The dilute guest had no moment over 0.1 μB, so no cell has spin.", "tests": "On 15 ordered grain boundaries in 11 conductors, 25 Å of each crystal in the slab changed the resistance by at most 0.5%. Relaxing a region about 10 Å thicker around each of those boundaries changed its resistance by at most 2%. As a second code, SIESTA with TBtrans repeated 200 of our smaller ordered boundaries in PBEsol, on the same structures and by the same formula. Of those, 95 had a guest, and 183 were drawn at random. It gave no result on 2 more. Our DFT code's whole resistance differed from SIESTA's by a median 1.3%, and by at most 20%. In seven null tests, in which the guest was the host's own atom in a shaken supercell, the resistance came within 1.5% of the clean boundary's, and our margin for a real change is twice that. Without the refined run, what the guests add in the main method moved by a median 0.2% of the clean boundary's resistance, and by at most 3%, in 51 cells of 19 cases. A null test at copper's coherent twin was then 3.6% off, so without that run the margin is 7% at a boundary that reflects under a tenth.", "lab_check": "We found no usable measurement of what a known amount of an impurity adds to a boundary's resistance. On elemental metals' clean boundaries this method missed its lab check, as in earlier studies, since real polycrystals resisted up to several times as much.", "doubts": ["Some of these results are doubtful; see the notes after them."], "the_dilute_site": {"about": "In r²SCAN, PBEsol and RPBE, on r²SCAN's structures, scaled to each method's lattice, at a fixed length and at 0 K. A negative energy favours the boundary over the guest's lowest site in the bulk. In 20 tests, twice the area moved such an energy by about 0.04 eV on average (3 to 6% of the mean size), and by 0.2 eV at most. The lab check above isn't of these energies.", "sort": "an added atom", "distance_from_the_boundary's_plane_A": 1.84, "segregation_energy_eV": {"r²SCAN": -0.11, "PBEsol": -0.11, "RPBE": -0.08}}, "by_coverage": [{"guests_per_nm2": 0.92, "guests'_spacing_along_their_rows_and_between_those_A": [10.1, 10.7], "doubts": ["Some of these results are doubtful; see the notes after them."], "results": {"r²SCAN": {"specific_resistance_fOhm_m2": 0.135, "conductance_per_fOhm_m2": 0.9824, "perfect_crystal's_ballistic_conductance_per_fOhm_m2": 1.13, "percent_of_channels_reflected": 13.3, "program's_estimate_of_the_k_sum's_error_in_the_conductance_percent": 0.3}, "PBEsol": {"specific_resistance_fOhm_m2": 0.133, "conductance_per_fOhm_m2": 0.9865, "perfect_crystal's_ballistic_conductance_per_fOhm_m2": 1.14, "percent_of_channels_reflected": 13.1, "program's_estimate_of_the_k_sum's_error_in_the_conductance_percent": 0.3}, "LAK": {"specific_resistance_fOhm_m2": 0.141, "conductance_per_fOhm_m2": 0.9748, "perfect_crystal's_ballistic_conductance_per_fOhm_m2": 1.13, "percent_of_channels_reflected": 13.7, "program's_estimate_of_the_k_sum's_error_in_the_conductance_percent": 0.3}}, "clean_boundary's_specific_resistance_fOhm_m2": {"r²SCAN": 0.118, "PBEsol": 0.118, "LAK": 0.122}, "added_resistance_fOhm_m2": {"r²SCAN": 0.017, "PBEsol": 0.015, "LAK": 0.019}, "added_as_percent_of_the_clean": {"r²SCAN": 15, "PBEsol": 13, "LAK": 15}, "agreement": "All 3 methods with a value have it raise the resistance, by 13% to 15%.", "in_r²SCAN": {"guest's_neighbours_within_1.25_times_its_shortest_bonds_A": {"Cu": [1.83, 1.84, 1.85, 1.85, 1.9, 1.9]}, "widening_over_the_clean_boundary_A": 0.02, "grains'_slide_from_the_start_A": 0.01, "largest_change_in_a_distance_under_3.5_A_from_the_start_A": 0.02, "guest's_Bader_charge_e": -0.29}, "notes_on_the_results": {"doubts": ["In r²SCAN and PBEsol and LAK this cell or the clean one lacks the second, refined self-consistent run, so their difference is less sure."]}}, {"guests_per_nm2": 3.69, "guests'_spacing_along_their_rows_and_between_those_A": [2.5, 10.7], "doubts": ["Some of these results are doubtful; see the notes after them."], "results": {"r²SCAN": {"specific_resistance_fOhm_m2": 0.219, "conductance_per_fOhm_m2": 0.9073, "perfect_crystal's_ballistic_conductance_per_fOhm_m2": 1.13, "percent_of_channels_reflected": 19.9, "program's_estimate_of_the_k_sum's_error_in_the_conductance_percent": 0.5}, "PBEsol": {"specific_resistance_fOhm_m2": 0.208, "conductance_per_fOhm_m2": 0.9183, "perfect_crystal's_ballistic_conductance_per_fOhm_m2": 1.14, "percent_of_channels_reflected": 19.1, "program's_estimate_of_the_k_sum's_error_in_the_conductance_percent": 0.5}, "LAK": {"specific_resistance_fOhm_m2": 0.232, "conductance_per_fOhm_m2": 0.8952, "perfect_crystal's_ballistic_conductance_per_fOhm_m2": 1.13, "percent_of_channels_reflected": 20.8, "program's_estimate_of_the_k_sum's_error_in_the_conductance_percent": 0.5}}, "clean_boundary's_specific_resistance_fOhm_m2": {"r²SCAN": 0.118, "PBEsol": 0.118, "LAK": 0.122}, "added_resistance_fOhm_m2": {"r²SCAN": 0.101, "PBEsol": 0.09, "LAK": 0.11}, "added_as_percent_of_the_clean": {"r²SCAN": 86, "PBEsol": 77, "LAK": 90}, "agreement": "All 3 methods with a value have it raise the resistance, by 77% to 90%.", "in_r²SCAN": {"guest's_neighbours_within_1.25_times_its_shortest_bonds_A": {"Cu": [1.86, 1.86, 1.87, 1.88, 1.9, 1.9]}, "widening_over_the_clean_boundary_A": 0.08, "grains'_slide_from_the_start_A": 0.03, "largest_change_in_a_distance_under_3.5_A_from_the_start_A": 0.06, "guest's_Bader_charge_e": -0.29}, "notes_on_the_results": {"doubts": ["In r²SCAN and PBEsol and LAK this cell or the clean one lacks the second, refined self-consistent run, so their difference is less sure."]}}], "the_boundary": {"about": "In r²SCAN, for the clean boundary in the periodic bicrystal. A bond joins atoms within 3.05 Å. An atom is disturbed if its neighbours lie, as a root mean square, over a tenth of the shortest bond from their places in either grain. The grains are distorted even in their middles, so the bicrystal's two boundaries interact. ", "lattice_constants_A": [3.576, 3.576, 3.576], "energy_J_m2": 0.664, "excess_volume_A3_per_A2": 0.12, "repeat's_area_A2": 27.1, "the_boundary's_plane_is": "a glide plane", "disturbed_atoms_per_nm2": 51.6, "net_bonds_missing_per_nm2": 7.4, "shortest_distances_A": {"bicrystal": {"Cu–Cu": 2.41}, "bulk": {"Cu–Cu": 2.53}}}, "structure_at_3.69_guests_per_nm2": {"guest's_place_among_the_atoms_between_counted_from_0": 24, "repeat_in_the_plane_A": [[2.5284, 0.0, 0.0], [0.0, 10.727, 0.0]], "lower_crystal": {"fills_the_heights_below_A": -0.377, "vectors_A": [[-2.5284, 0.0, 0.0], [0.0, -10.727, 0.0], [1.2642, -4.1716, 0.4214]], "atoms_A": [["Cu", 1.898, 8.04, 5.733]]}, "atoms_between_A": [["Cu", 1.898, 2.088, -0.167], ["Cu", 0.634, 8.634, 0.245], ["Cu", 1.898, 4.471, 0.685], ["Cu", 0.634, 0.299, 1.085], ["Cu", 1.898, 6.85, 1.514], ["Cu", 0.634, 2.691, 1.943], ["Cu", 1.898, 9.23, 2.334], ["Cu", 0.633, 5.076, 2.803], ["Cu", 1.898, 0.895, 3.176], ["Cu", 0.634, 7.449, 3.622], ["Cu", 1.898, 3.295, 4.056], ["Cu", 0.634, 9.817, 4.419], ["Cu", 1.897, 5.693, 4.926], ["Cu", 0.633, 1.486, 5.259], ["Cu", 1.898, 8.034, 5.746], ["Cu", 0.633, 3.93, 6.154], ["Cu", 1.897, 10.397, 6.491], ["Cu", 0.633, 6.285, 7.101], ["Cu", 1.897, 2.13, 7.301], ["Cu", 0.634, 8.62, 7.86], ["Cu", 1.897, 4.493, 8.299], ["Cu", 0.633, 0.345, 8.492], ["Cu", 0.633, 2.601, 9.391], ["Cu", 1.898, 6.765, 9.447], ["H", 0.634, 8.118, 9.657], ["Cu", 1.898, 9.506, 9.927], ["Cu", 0.634, 4.742, 10.492], ["Cu", 0.634, 0.697, 10.934], ["Cu", 1.898, 2.705, 11.58], ["Cu", 0.634, 8.125, 11.541], ["Cu", 1.898, 6.071, 12.104], ["Cu", 1.898, 10.16, 12.59], ["Cu", 0.634, 4.112, 13.102], ["Cu", 0.634, 1.498, 13.581], ["Cu", 1.898, 7.975, 13.67], ["Cu", 1.898, 5.692, 14.518], ["Cu", 0.634, 9.866, 14.742], ["Cu", 1.898, 3.241, 15.095], ["Cu", 0.634, 7.47, 15.734], ["Cu", 1.898, 0.932, 15.889], ["Cu", 0.634, 5.016, 16.517], ["Cu", 1.898, 9.283, 16.861], ["Cu", 0.634, 2.663, 17.246], ["Cu", 1.898, 6.83, 17.764], ["Cu", 0.634, 0.322, 18.069], ["Cu", 1.898, 4.433, 18.586], ["Cu", 0.634, 8.644, 18.955], ["Cu", 1.898, 2.069, 19.377], ["Cu", 0.634, 6.234, 19.837], ["Cu", 1.898, 10.423, 20.197], ["Cu", 0.634, 3.845, 20.672], ["Cu", 1.898, 8.033, 21.062], ["Cu", 0.634, 1.465, 21.487], ["Cu", 1.898, 5.639, 21.923], ["Cu", 0.634, 9.813, 22.315], ["Cu", 1.898, 3.246, 22.759], ["Cu", 0.634, 7.428, 23.171]], "upper_crystal": {"fills_the_heights_above_A": 23.38, "vectors_A": [[2.5284, 0.0, 0.0], [0.0, 10.727, 0.0], [-1.2642, 4.1716, 0.4214]], "atoms_A": [["Cu", 0.634, 2.651, 17.27]]}}, "notes_on_the_results": {"doubts": ["Few or none of the search's random starts led straight to this form, so a lower one may well exist."]}, "run_times": ["r²SCAN relaxation between two leads, in our DFT code (90 atoms): 10 s on one H200.", "r²SCAN relaxation of a bicrystal and its third vector, in our DFT code, 2 runs (216 to 217 atoms): 106 to 387 s each on 32 vCPUs (AMD EPYC, AMD EPYC 9755).", "r²SCAN relaxation between two leads, in our DFT code, in which at least one calculation stopped for want of memory: 558 s on 32 vCPUs (AMD EPYC).", "r²SCAN relaxation between two leads, in our DFT code (361 atoms): 52 s on one H100.", "r²SCAN transmission in our DFT code, 3 runs (128 to 513 atoms): 87 to 1,447 s each on one H100.", "PBEsol transmission in our DFT code, 2 runs (129 to 513 atoms): 150 to 1,199 s each on one H100.", "LAK transmission in our DFT code, 3 runs (128 to 513 atoms): 95 to 4,042 s each on one H100.", "PBEsol transmission in our DFT code (128 atoms): 1,031 s on 32 vCPUs (AMD EPYC).", "r²SCAN relaxation of a bicrystal and its third vector, in our DFT code, 2 runs (54 to 55 atoms): 51 to 77 s each on 16 vCPUs (AMD EPYC 9755).", "r²SCAN relaxation between two leads, in our DFT code (91 atoms): 183 s on 32 vCPUs (AMD EPYC)."]}